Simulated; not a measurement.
{"formula": "Ba3ZnON2", "space_group": "P4/mmm", "property": "surface energy and band edges", "of": {"face": "(1 0 0)", "termination": "half a plane of Ba2O, with BaZnN2 at 2.05 Å beneath it as cut"}, "method": {"name": "r²SCAN on a slab, with HSE06 for the band edges that are marked so", "program": "dft", "known_error": "In our tests on ten faces, ionisation energies were on average 0.4 eV off in HSE06 and 0.8 in r²SCAN, and up to 1.1 and 1.7 too low (MgO), and seven faces' affinities 0.3 and 0.4 eV off on average, and up to 0.9 and 1.2; the surface energy is untested."}, "notes": ["The cut leaves half of one plane on each side, and a face that ends in a whole plane can have very different values.", "The cut breaks 10.6 Ba–N (2.91 Å) and 5.3 Ba–O (2.90 Å) bonds per nm², for the two new faces together.", "The slab is bare and stoichiometric. A learned potential (PET-OMat) chose its cut and starting positions, from which r²SCAN relaxed it, with its middle held. A reconstruction may have been missed."], "caution": "Some of these results are doubtful; see the notes after them.", "structure": {"cell": {"a": 4.107, "c": 9.167}, "sites": [["Ba", "1a", 0, 0, 0], ["Ba", "2h", 0.5, 0.5, 0.2818], ["Zn", "1b", 0, 0, 0.5], ["O", "1c", 0.5, 0.5, 0], ["N", "2g", 0, 0, 0.3011]], "relaxed_in": "r²SCAN", "starting_structure": "a calculated one from the Materials Project", "slab": {"atoms": 84, "thickness_A": 24.6, "surface_cell": {"a": 8.21, "b": 10.04, "gamma": 65.9}}}, "values": {"surface_energy_J_per_m2": 0.53, "ionisation_energy_eV": 1.47, "electron_affinity_eV": 0.79, "ionisation_energy_hse06_eV": 1.79, "electron_affinity_hse06_eV": 0.5, "gap_at_face_eV": 0.67, "tensile_surface_stress_averaged_over_directions_N_per_m": 0.3, "outer_atoms_move_out_from_slab_middle_A": {"Ba": -0.26, "O": -0.62}}, "ground_state": {"method": "r²SCAN", "program": "dft", "energy_above_hull_meV_per_atom": 9, "magnetic_order": "none"}, "notes_on_the_results": {"notes": ["The ionisation energy lies outside the usual range, so it may be wrong.", "The remaining notes are on the crystal's structure and ground state.", "At its size, the gap in r²SCAN is typically 20 to 40% too narrow, by our tests, and can be under half the real one."]}, "run_times": {"this_property": ["The learned potential PET-OMat, first guess at the structure, which DFT may not use (7 atoms): 7 s on 4 vCPUs (Intel Xeon).", "The learned potential PET-OMat, screening and relaxations of candidate slabs, 3 runs (at most 128 atoms): from 29 s (1 face) to 3.2 min (14 faces) on 16 vCPUs (Intel Xeon), summing to 4.3 min.", "r²SCAN relaxation in a fixed cell, 5 runs (cell with vacuum): from 15 s (28 atoms, 12 k-points, 4 steps) to 52 s (84 atoms, 9 k-points, 5 steps) on 16 vCPUs (AMD EPYC), summing to 2.4 min.", "r²SCAN relaxation in a fixed cell (14 atoms, 36 k-points, cell with vacuum, 5 steps): 26 s on 4 vCPUs (AMD EPYC).", "r²SCAN single point, 10 runs: from 7 s (7 atoms, 196 k-points) to 1.7 min (56 atoms, 4 k-points, cell with vacuum) on 4 vCPUs, summing to 5.5 min.", "r²SCAN single point, 3 runs (cell with vacuum): from 23 s (42 atoms, 20 k-points) to 68 s (84 atoms, 16 k-points) on 16 vCPUs (AMD EPYC), summing to 2.1 min.", "r²SCAN single point with band energies, 3 runs (cell with vacuum): from 17 s (21 atoms, 49 k-points, bands at 23 k-points) to 2.5 min (84 atoms, 16 k-points, bands at 15 k-points) on 16 vCPUs (AMD EPYC), summing to 3.5 min.", "r²SCAN single point with band energies, 2 runs (7 atoms, bands at 1 k-point): 6 s (147 k-points) and 7 s (128 k-points) on 4 vCPUs (AMD EPYC).", "HSE06 single point with band energies (7 atoms, 147 k-points, bands at 2 k-points): 17 s on 16 vCPUs (AMD EPYC).", "HSE06 single point, 3 runs (cell with vacuum): from 71 s (14 atoms, 16 k-points) to 89 min (56 atoms, 4 k-points) on 16 vCPUs (AMD EPYC), summing to 96 min.", "Together these used 29 vCPU-hours.", "These runs were for 3 cuts of its faces together."]}}